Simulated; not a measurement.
{"formula": "Zr2PdGa3", "space_group": "P6_3/mmc", "property": "magnetic moments under pressure", "method": {"name": "r²SCAN, from cells of slightly less and more volume with the shape and atoms relaxed, at 0 K", "program": "dft", "known_error": "In our tests of r²SCAN on three strongly magnetic metals, the net moment's fall with pressure was within 12% of the measured one in two of them, but three times too small in YFe₂, and in 29 crystals whose d ln m/d ln V was 1 or more, another meta-GGA found no magnetic order in half, and typically differed by a factor of two in the rest."}, "notes": ["The remaining notes are on the crystal's structure and ground state.", "r²SCAN can give a metal moments that are too large, or that the real one lacks, and can choose the wrong order."], "caution": "The crystal's structure or ground state is in some doubt; see the notes after the results.", "structure": {"cell": {"a": 5.319, "c": 8.312}, "sites": [["Zr", "4f", "1/3", "2/3", 0.0701], ["Pd", "2a", 0, 0, 0], ["Ga", "6h", 0.8287, 0.6574, 0.25]], "relaxed_in": "r²SCAN", "starting_structure": "a calculated one from the Alexandria database"}, "values": {"log_moment_slope_with_log_volume": 1.09, "hydrostatic_bulk_modulus_GPa": 135}, "ground_state": {"method": "r²SCAN", "program": "dft", "energy_above_hull_meV_per_atom": 35, "magnetic_order": "ferromagnetic", "kind_of_order_is_decided_in_this_method": false}, "notes_on_the_results": {"notes": ["With 2% less and more volume (steps of 0.02 in ln V), and the shape and atoms relaxed, in the same magnetic order, the pressure changes by +2.82 and −2.57 GPa, which is a bulk modulus of 135 GPa. Each 1% of volume changes a by 0.35% and c by 0.30%.", "The integral of the spin density's size, which is 0.30 μB per atom, changes by −2.14% when squeezed and by +2.20% when stretched, so d ln m/d ln V is 1.09. The net moment changes by −0.028 and +0.029 μB per formula unit.", "The remaining notes are on the crystal's structure and ground state.", "Another structure of this formula, one from Alexandria in space group Cm, lies 21 meV per atom below the crystal.", "The magnetic order is undecided, since the lowest states are too close to rank with confidence."]}, "run_times": {"this_property": ["r²SCAN relaxation in a fixed cell, 5 runs (12 atoms, 600 k-points, spin-polarised): from 24 s (3 steps) to 55 s (2 steps) on 16 vCPUs (Intel Xeon), summing to 3.1 min."]}}